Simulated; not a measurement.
{"what": "the O 1s XPS line, atom by atom", "series": ["the O 1s line in this stack, by the atom's bonds and depth, with typical atoms of the commonest and the most unlike bondings", "the core lines of amorphous Al₂O₃ between electrodes, by the electrode", "the O 1s line of O in each bonding at an interface, from that of the amorphous Al₂O₃ there, by the stack"], "stack": "amorphous Al₂O₃ between Mo(110) electrodes with 6.2 more O per nm²", "model": "The clean cell has 259 atoms and an area of 112 Å², with sides of 10.3 and 10.9 Å. It repeats the electrode and the oxide with no vacuum, so it's a shorted capacitor with two interfaces, whose outer planes of metal are 19.3 Å apart. The electrode is 5 atomic planes of bcc Mo(110). It has r²SCAN's lattice. The oxide has 7 O atoms beyond its formula for each interface. So thin a glass lies partly in layers along the electrodes. The learned potential PET-MAD melted the oxide and cooled it over 19 ps to its bulk's density, with springs that kept the electrode whole and the layers from mixing. r²SCAN took one of 3 such stacks, in which less space charge was frozen than in the lowest, tried 14 local disturbances on it (none of the last round lowered it by over 0.06 eV), and relaxed its atoms and period. It is one model, and a real interface has many structures. A barrier comes from a straight line through the oxide's inner potentials, extended towards the metal, though in a glass they can bend. ", "method": "XPS binding energies by ΔSCF in VASP 6.6.1, with plane waves to 420 eV and PAW potentials, in the meta-GGA r²SCAN, the meta-GGA LAK and the GGA PBEsol, each self-consistent. A binding energy is the total energy with one core electron taken from one atom, less the ground state's, with the atoms held. The valence electrons relax about the hole. The hole is spherical and has no spin, and the other core electrons are frozen, so there are no multiplets, spin–orbit splittings, satellites or widths. The structures were relaxed beforehand in our DFT code's r²SCAN. The runs have the one k-point (¼, ¼, 0), 0.2 eV of Gaussian smearing and no spin. The electron goes to the Fermi level, so the cell stays neutral. The hole's periodic images are removed by this study's own model of a Gaussian charge between grounded plates, with the oxide's calculated optical permittivity. The metal's electrons screen the hole, partly on its own atom, whose gain is counted in the bands within about 1 eV of the Fermi level. Holes are made only in the metal and within about 5.5 Å of it, since in so small a cell a further one and its images can pull the oxide's conduction band down to the Fermi level. The PAW files are Al_GW, Mo_sv and O. Where mixing didn't settle, a run went on by direct minimisation, and any error from FEXCP is that first try's.", "known_errors": "Against measurements, this study's HSE06 values (r²SCAN's at metals) were off on average by 0.32 eV (28.4%) in 55 shifts of atoms at interfaces or defects (with the right sign in 50 of the 51 of 0.3 eV or more), 0.33 eV (12.1%) in 16 shifts between layers (with the right sign in 16 of the 16 of 0.3 eV or more) and 0.42 eV (42% of a typical shift of 1 eV) in 38 lines counted from another element's or from a metal's Fermi level. Our marks are 25% with nine right signs in ten for each of the first two groups, and 0.5 eV for the third. By those, the first misses. Without GeO₂'s values, whose miss led us to change Ge's PAW file, the first group was 0.29 eV (26.6%) off, and the first misses. 49 more measured values have no calculated one. A measured peak's assignment to a bonding is itself often inferred, and some were measured on another shell, as Ga's and Ge's 3d. Of the shifts in the first two groups, O's 12 were 0.50 eV (32.1%) off. As a test of the frozen core, HSE06's shifts between gas molecules were set against all-electron ΔSCF in PySCF: O 1s was, on average over 15 shifts, 0.02 eV (1%) off. The oxide's binding energies include this model's interface dipole, and are probably too high: against 18 measurements, such stacks' barriers for electrons in our DFT code's HSE06 were 0.8 eV off on average (25%) with oxidised interfaces and 1.3 eV (42%) with stoichiometric ones, mostly too low. In r²SCAN, in two stacks on Ru, a 4 × 4 mesh of k-points lowered the metal's line by 0.12 to 0.13 eV, which can be most of a metal atom's shift, and six of the oxide's by up to 0.06 eV (6% of a shift of 1 eV). In four stacks, twice the area moved eight of the oxide's lines by −0.07 to +0.12 eV. It raised most those whose hole draws part of an electron into the oxide, as happens where the barrier is low. ", "conventions": "A shift is positive where the binding energy is higher, and counts from a layer's mean line in the clean stack: O 1s from that of the amorphous Al₂O₃. A mean line is that of the layer's regular inner atoms, with their mean initial state and the mean screening of up to three of them. In the oxide they are those 3 to 5.5 Å from the metal, which screens them more than it would a thick film, and so unevenly that this zero is uncertain by a few tenths of an eV. A shift's initial-state part is that of the core's Kohn–Sham level in the ground state, and its final-state part is the rest, which comes from how the hole is screened. Each binding energy is calculated as a difference from the same line in a gas, and put on an absolute scale by the measured O 1s at 539.9 eV in H₂O (as given in Huang, J. Chem. Theory Comput., 20, 7990, 2024). A shift uses no measured value. Bader charges are our DFT code's, in r²SCAN, without the hole. Atoms keep their numbers in the clean stack. A depth counts from the plane that divides two layers, which an interface's own atoms can lie on either side of.", "mean_lines": [{"line": "O 1s", "layer": "amorphous Al₂O₃", "inner_atoms": 34, "of_which_a_hole_counts_in_the_mean": 3, "shift_eV": "the zero", "O 1s binding energy from the Fermi level, eV": {"r²SCAN": 531.95, "LAK": 531.96, "PBEsol": 531.96}, "standard_deviation_of_their_initial_state_shifts_in_PBEsol_eV": 0.45, "part of the line that is screening by the other layers, in the continuum model, eV": -0.55}], "atoms_with_a_hole": [{"atom": "O165", "place": "1.2 Å outside the electrode's outer plane at interface 1", "bonds_angstrom": {"Al201": 1.826, "Mo76": 2.214, "Mo79": 2.276, "Mo72": 2.293, "Mo80": 2.543}, "bader_charge": -1.41, "O 1s shift, eV": {"r²SCAN": -1.06, "LAK": -1.2, "PBEsol": -0.84}, "parts_of_PBEsol's_shift_eV": {"initial_state": 0.81, "final_state": -1.65}, "O 1s binding energy from the Fermi level, eV": {"r²SCAN": 530.89, "LAK": 530.76, "PBEsol": 531.12}}, {"atom": "O147", "place": "3.4 Å into the amorphous Al₂O₃ from the electrode's outer plane at interface 1", "bonds_angstrom": {"Al225": 1.788, "Al174": 1.815, "Al217": 2.121, "Al201": 2.135}, "bader_charge": -1.74, "O 1s shift, eV": {"r²SCAN": 0.32, "LAK": 0.3, "PBEsol": 0.3}, "parts_of_PBEsol's_shift_eV": {"initial_state": 0.47, "final_state": -0.17}, "O 1s binding energy from the Fermi level, eV": {"r²SCAN": 532.27, "LAK": 532.26, "PBEsol": 532.26}, "its_gain_of_electrons_with_the_hole_in_r²SCAN": 0.0}, {"atom": "O173", "place": "4.4 Å into the amorphous Al₂O₃ from the electrode's outer plane at interface 1", "bonds_angstrom": {"Al242": 1.824, "Al136": 1.844, "Al197": 1.903, "Al111": 2.137}, "bader_charge": -1.75, "O 1s shift, eV": {"r²SCAN": 1.18, "LAK": 1.17, "PBEsol": 1.15}, "parts_of_PBEsol's_shift_eV": {"initial_state": 1.11, "final_state": 0.04}, "O 1s binding energy from the Fermi level, eV": {"r²SCAN": 533.14, "LAK": 533.13, "PBEsol": 533.11}, "its_gain_of_electrons_with_the_hole_in_r²SCAN": 0.0}, {"atom": "O152", "place": "4.7 Å into the amorphous Al₂O₃ from the electrode's outer plane at interface 1", "bonds_angstrom": {"Al174": 1.775, "Al201": 1.837, "Al241": 1.869}, "bond_angles_degrees": [98, 123, 126], "bader_charge": -1.72, "O 1s shift, eV": {"r²SCAN": 0.1, "LAK": 0.1, "PBEsol": 0.06}, "parts_of_PBEsol's_shift_eV": {"initial_state": 0.0, "final_state": 0.06}, "O 1s binding energy from the Fermi level, eV": {"r²SCAN": 532.05, "LAK": 532.07, "PBEsol": 532.01}, "its_gain_of_electrons_with_the_hole_in_r²SCAN": 0.0}, {"atom": "O243", "place": "3.4 Å into the amorphous Al₂O₃ from the electrode's outer plane at interface 2", "bonds_angstrom": {"Al221": 1.73, "Al84": 1.79, "Al229": 1.948}, "bond_angles_degrees": [92, 115, 135], "bader_charge": -1.72, "O 1s shift, eV": {"r²SCAN": -0.46, "LAK": -0.43, "PBEsol": -0.44}, "parts_of_PBEsol's_shift_eV": {"initial_state": -0.55, "final_state": 0.11}, "O 1s binding energy from the Fermi level, eV": {"r²SCAN": 531.49, "LAK": 531.53, "PBEsol": 531.52}, "its_gain_of_electrons_with_the_hole_in_r²SCAN": 0.0}, {"atom": "O143", "place": "2.2 Å into the amorphous Al₂O₃ from the electrode's outer plane at interface 2", "bonds_angstrom": {"Al221": 1.753, "Al181": 1.791, "Mo15": 2.154}, "bond_angles_degrees": [100, 109, 148], "bader_charge": -1.6, "O 1s shift, eV": {"r²SCAN": -0.95, "LAK": -0.98, "PBEsol": -0.86}, "parts_of_PBEsol's_shift_eV": {"initial_state": -0.07, "final_state": -0.79}, "O 1s binding energy from the Fermi level, eV": {"r²SCAN": 531.0, "LAK": 530.98, "PBEsol": 531.1}, "its_gain_of_electrons_with_the_hole_in_r²SCAN": -0.02}, {"atom": "O231", "place": "1.7 Å into the amorphous Al₂O₃ from the electrode's outer plane at interface 2", "bonds_angstrom": {"Al178": 1.861, "Al157": 1.912, "Mo6": 2.104, "Mo3": 2.372}, "bader_charge": -1.53, "O 1s shift, eV": {"r²SCAN": -1.21, "LAK": -1.3, "PBEsol": -1.02}, "parts_of_PBEsol's_shift_eV": {"initial_state": 0.25, "final_state": -1.27}, "O 1s binding energy from the Fermi level, eV": {"r²SCAN": 530.74, "LAK": 530.66, "PBEsol": 530.93}, "its_gain_of_electrons_with_the_hole_in_r²SCAN": -0.01}, {"atom": "O153", "place": "1.7 Å into the amorphous Al₂O₃ from the electrode's outer plane at interface 2", "bonds_angstrom": {"Al112": 1.752, "Mo13": 2.006, "Mo12": 2.2}, "bond_angles_degrees": [78, 134, 135], "bader_charge": -1.4, "O 1s shift, eV": {"r²SCAN": -1.85, "LAK": -1.94, "PBEsol": -1.63}, "parts_of_PBEsol's_shift_eV": {"initial_state": -0.14, "final_state": -1.49}, "O 1s binding energy from the Fermi level, eV": {"r²SCAN": 530.1, "LAK": 530.02, "PBEsol": 530.33}, "its_gain_of_electrons_with_the_hole_in_r²SCAN": -0.04}, {"atom": "O237", "place": "1.2 Å outside the electrode's outer plane at interface 2", "bonds_angstrom": {"Al229": 1.882, "Mo9": 2.064, "Mo10": 2.103, "Mo5": 2.175}, "bader_charge": -1.35, "O 1s shift, eV": {"r²SCAN": -1.04, "LAK": -1.2, "PBEsol": -0.8}, "parts_of_PBEsol's_shift_eV": {"initial_state": 0.72, "final_state": -1.52}, "O 1s binding energy from the Fermi level, eV": {"r²SCAN": 530.91, "LAK": 530.76, "PBEsol": 531.15}}], "agreement_of_the_functionals_on_those_shifts": {"margin": 0.1, "all methods": {"on_each_atom's_sign": {"agree": 8, "disagree": 0, "too_close_to_tell": 1}, "on_each_pair's_order": {"agree": 31, "disagree": 0, "too_close_to_tell": 5}}, "LAK against r²SCAN": {"on_each_atom's_sign": {"agree": 8, "disagree": 0, "too_close_to_tell": 1}, "on_each_pair's_order": {"agree": 32, "disagree": 0, "too_close_to_tell": 4}, "mean_difference": -0.0567, "mean_absolute_difference_as_percent_of_the_mean_size": 7.0, "mean_absolute_difference_in_changes_between_atoms_as_percent_of_their_mean_size": 7.2}, "PBEsol against r²SCAN": {"on_each_atom's_sign": {"agree": 8, "disagree": 0, "too_close_to_tell": 1}, "on_each_pair's_order": {"agree": 33, "disagree": 0, "too_close_to_tell": 3}, "mean_difference": 0.0989, "mean_absolute_difference_as_percent_of_the_mean_size": 13.1, "mean_absolute_difference_in_changes_between_atoms_as_percent_of_their_mean_size": 12.9}}, "PBEsol's initial-state shifts of all the O atoms, with no hole": [{"layer": "amorphous Al₂O₃", "bonded_to": "two Al", "atoms": 1, "mean_eV": -1.06}, {"layer": "amorphous Al₂O₃", "bonded_to": "three Al", "atoms": 81, "mean_eV": -0.12, "range_eV": [-0.97, 1.02]}, {"layer": "amorphous Al₂O₃", "bonded_to": "four Al", "atoms": 8, "mean_eV": 0.19, "range_eV": [-0.44, 1.11]}, {"layer": "amorphous Al₂O₃", "bonded_to": "two Al and one Mo", "atoms": 3, "mean_eV": -0.08, "range_eV": [-0.29, 0.12]}, {"layer": "amorphous Al₂O₃", "bonded_to": "two Al and two Mo", "atoms": 1, "mean_eV": 0.25}, {"layer": "amorphous Al₂O₃", "bonded_to": "two Mo and one Al", "atoms": 2, "mean_eV": -0.02, "range_eV": [-0.14, 0.1]}, {"layer": "amorphous Al₂O₃", "bonded_to": "three Mo and one Al", "atoms": 15, "mean_eV": 0.78, "range_eV": [0.6, 1.09]}, {"layer": "amorphous Al₂O₃", "bonded_to": "four Mo and one Al", "atoms": 2, "mean_eV": 1.05, "range_eV": [0.81, 1.28]}], "median minutes for one hole on 32 CPUs, with each functional starting from the last one's orbitals": {"PBEsol": 7.5, "r²SCAN": 4.7, "LAK": 4.2}, "run_times": ["single points of the ground state in VASP, in PBEsol, then r²SCAN, then LAK (259 atoms): 910 s on 32 vCPUs (AMD EPYC).", "single points with a core hole in VASP, in PBEsol, then r²SCAN, then LAK, 9 runs (259 atoms): 856 to 1,702 s each on 32 vCPUs (AMD EPYC, Intel Xeon)."]}